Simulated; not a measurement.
{"material": "amorphous Ta₇₇Ge₁₃Bi₁₀ oxide", "family": "optical oxide films and glasses", "design": {"base": "Ta", "second": "Bi", "second_percent": 10, "third": "Ge", "third_percent": 13, "fourth": null, "fourth_percent": 0}, "nominal_atomic_percent": {"Bi": 3.0, "Ge": 3.9, "O": 70.01, "Ta": 23.09}, "method": "The learned potential PET-MAD-S 1.6 cooled 6 melts of about 100 atoms (starting temperature 4100 to 4500 K) at 89 to 99 K/ps, with its pressure corrected to DFT's, to 45% of their starting temperature, and then to 300 K in a few ps. r²SCAN+rVV10 then relaxed each glass's atoms and volume at 0 K. Springs kept the hot anions from pairing. So fast a quench leaves more disorder than a real glass has, and the composition may really crystallise or unmix. VASP then calculated the cells in r²SCAN+rVV10 at one k-point, without spin. A cell counts as relaxed if no force is over 0.15 eV/Å. A learned potential proposes how the ions follow a strain or a field, and directions in which it slides are pinned. That can leave one cell's modulus a fifth too high. The moduli are Voigt's averages, an upper bound. Neighbours are counted within 1.32 times the cation's usual distance to its three nearest anions, and their means are over the cations. The mean bond length averages each kind of bond's median. The formation energy is from the elements' crystals and molecules, whose runs had their own cutoff and k-meshes, with no correction. The electrons' responses are plain r²SCAN's. The spectrum is of independent electrons on a finer mesh, with the empty bands raised by HSE06's shift. Tauc's line is fitted where α is 30,000 to 200,000 per cm, and no gap is given where it ends well below the cells' lowest transitions. The index is at 633 nm, from ε∞ in a finite field, with that spectrum's dispersion.", "check_against_measurements": {"summary": "Against measurements on dense films and bulk glasses of oxides and oxynitrides, this method's mean error, and its root-mean-square error in a change, were: density 1% low and 5% (45 cases); Young's modulus 18% low and 21% (29 cases); index 1% high and 3% (34 cases); dielectric constant κ 3% low and 37% (76 cases); Tauc gap 13% low and 23% (31 cases, and 1 with no value). Over amorphous materials of all sorts, they were 1% high and 2% for 50 bond lengths, and 1% high and 13% for 53 coordination numbers. No formation energy or thermal conductivity was compared.", "properties": {"density": {"bar": "met", "least_change_taken_as_resolved": "12%"}, "Young's modulus": {"bar": "missed, with an error in a change of 21% (23% among films), against a bar of 11% and 64% for predicting no change", "least_change_taken_as_resolved": "26%"}, "refractive index": {"bar": "missed, with an error in a change of 4.1% among films, against a bar of 3.5% and 19% for predicting no change", "least_change_taken_as_resolved": "7%"}, "dielectric constant κ": {"bar": "missed, with an error in a change of 37% (45% among films), against a bar of 15% and 90% for predicting no change", "least_change_taken_as_resolved": "57%"}, "Tauc gap": {"bar": "missed, with an error in a change of 23%, against a bar of 9% and 39% for predicting no change", "least_change_taken_as_resolved": "26%"}, "mean bond length": {"bar": "missed, with an error in a change of 2.7% among films, against a bar of 2% and 22% for predicting no change", "least_change_taken_as_resolved": "4%"}, "mean coordination number": {"bar": "missed, with an error in a change of 13% (15% among films), against a bar of 10% and 69% for predicting no change", "least_change_taken_as_resolved": "17%"}}}, "density_g_per_cm3": {"mean": 7.223, "standard_error": 0.135, "cells": 6}, "youngs_modulus_gpa": {"mean": 83.396, "standard_error": 7.401, "cells": 6}, "refractive_index": {"mean": 2.054, "standard_error": 0.023, "cells": 4}, "static_dielectric_constant": {"mean": 16.153, "standard_error": 0.486, "cells": 4}, "tauc_gap_ev": {"mean": 4.566, "standard_error": 0.076, "cells": 4}, "mean_coordination": {"mean": 5.5, "standard_error": 0.054, "cells": 6}, "mean_bond_length_angstrom": {"mean": 1.982, "standard_error": 0.007, "cells": 6}, "formation_energy_ev_per_atom": {"mean": -2.745, "standard_error": 0.007, "cells": 6}, "reuss_lower_bound_on_youngs_modulus_gpa": 71.14, "neighbours": {"Bi": {"O": {"number": 5.611, "median_distance_angstrom": 2.349}}, "Ge": {"O": {"number": 4.208, "median_distance_angstrom": 1.761}}, "O": {"Bi": {"number": 0.24, "median_distance_angstrom": 2.349}, "Ge": {"number": 0.24, "median_distance_angstrom": 1.761}, "Ta": {"number": 1.876, "median_distance_angstrom": 1.963}}, "Ta": {"O": {"number": 5.71, "median_distance_angstrom": 1.963}}}, "spectrum": {"note": "Near and below the gap it includes the defect states that so fast a quench leaves.", "photon_energy_ev": [3.6, 4.1, 4.6, 5.1, 5.6, 6.1, 6.6, 7.1, 7.6], "epsilon_2": [0.0, 0.0, 0.058, 0.648, 2.381, 4.255, 5.381, 5.439, 5.014]}, "notes_on_the_results": {"remarks": ["HSE06's highest filled and lowest empty levels at Γ, which may be a defect's, lie 4.37, 4.20, 4.66, 4.58 eV apart in the cells. It puts the six levels on each side of the gap 1.02 eV further apart, on average, than r²SCAN does.", "Tauc's line is fitted to the cells' mean r²SCAN spectrum of independent electrons, raised by that much, where α is 30,000 to 200,000 cm⁻¹. α first reaches 10,000 cm⁻¹ at 4.75 eV and 100,000 cm⁻¹ at 5.25 eV.", "The cells' own indices are 1.988, 2.065, 2.065, 2.096, and those cells' mean density is 7.047 g/cm³."]}, "run_times": ["melt and quench on the learned potential PET-MAD-S 1.6 (with VASP's single points, to correct its pressure), 6 runs (100 atoms): 6,900 to 13,966 s each on 4 vCPUs (AMD EPYC).", "r²SCAN+rVV10 relaxation in VASP, 6 runs (100 atoms): 484 to 2,415 s each on 16 vCPUs (AMD EPYC, Intel Xeon).", "r²SCAN response to a field in VASP, 4 runs (100 atoms): 1,227 to 3,247 s each on 16 vCPUs (AMD EPYC, Intel Xeon).", "r²SCAN response to a field in VASP (again, by damped steps, as the Born charges had missed their sum rule), 4 runs (100 atoms): 2,726 to 4,294 s each on 16 vCPUs (AMD EPYC, Intel Xeon).", "r²SCAN+rVV10 force constants in VASP, 4 runs (100 atoms): 1,037 to 1,305 s each on 16 vCPUs (AMD EPYC, Intel Xeon).", "r²SCAN+rVV10 elastic constants in VASP, 6 runs (100 atoms): 1,470 to 1,973 s each on 16 vCPUs (AMD EPYC, Intel Xeon).", "HSE06 levels in VASP, 4 runs (100 atoms): 223 to 503 s each on 16 vCPUs (AMD EPYC).", "r²SCAN optical spectrum in VASP, 4 runs (100 atoms): 553 to 1,325 s each on 16 vCPUs (AMD EPYC, Intel Xeon)."]}